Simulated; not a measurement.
{"formula": "Ti3NbC", "space_group": "C2/m", "property": "electric field gradients and quadrupole couplings", "method": {"name": "r²SCAN", "program": "dft", "known_error": "In our tests on 74 crystals, 83 quadrupole couplings of various elements lay typically 10% from the measured ones, and within 25% four times in five, though small ones can be far off."}, "notes": ["The gradients are for atoms at rest. Vzz is the tensor's principal value of largest size. A coupling is the size of eQVzz/h, for the isotope's tabulated quadrupole moment Q (Stone, IAEA, INDC(NDS)-0833, 2021). A site's number counts its element's sites in the structure's order."], "caution": "Some of these results are doubtful; see the notes after them.", "values": {"sites": {"Ti1": {"Vzz_1e21_V_per_m2": 6.51, "asymmetry": 0.22, "isotope": "49Ti", "quadrupole_coupling_size_MHz": 38.9, "highest_NQR_line_MHz": 8.29}, "Ti2": {"Vzz_1e21_V_per_m2": -5.47, "asymmetry": 0.62, "isotope": "49Ti", "quadrupole_coupling_size_MHz": 32.6, "highest_NQR_line_MHz": 6.71}, "Ti3": {"Vzz_1e21_V_per_m2": 6.18, "asymmetry": 0.53, "isotope": "49Ti", "quadrupole_coupling_size_MHz": 36.9, "highest_NQR_line_MHz": 7.68}, "Nb": {"Vzz_1e21_V_per_m2": -10.8, "asymmetry": 0.09, "Vzz_axis": "at 48° to its shortest bond (to Nb)", "isotope": "93Nb", "quadrupole_coupling_size_MHz": 83.9, "highest_NQR_line_MHz": 14.0}, "C": {"Vzz_1e21_V_per_m2": 0.85, "asymmetry": 0.47}}}, "structure": {"cell": {"a": 9.884, "b": 4.392, "c": 7.4, "beta": 111.72}, "sites": [["Ti", "4i", 0.0994, 0, 0.2025], ["Ti", "4i", 0.1453, 0, 0.6598], ["Ti", "4i", 0.3568, 0, 0.0701], ["Nb", "4i", 0.383, 0, 0.5412], ["C", "4i", 0.1292, 0, 0.9361]], "relaxed_in": "r²SCAN", "starting_structure": "a calculated one from the Alexandria database"}, "ground_state": {"method": "r²SCAN", "program": "dft", "energy_above_hull_meV_per_atom": 98, "magnetic_order": "none"}, "notes_on_the_results": {"notes": ["By Löwdin's projections, Nb's d orbitals hold 4.65 electrons, and dxy + dx²−y² − (dxz + dyz)/2 − dz² is +0.08, with z along the axis of Vzz. These counts move charge from anions to cations, so they compare only between sites with like neighbours, and to about 0.03 electron. A positive imbalance makes Vzz more positive, but uneven p orbitals, which aren't counted, often outweigh it.", "At Ti1, Ti2, Ti3 and C, a coarser mesh of k-points may change the gradient by up to a quarter, or by 0.04 × 10²¹ V/m² where it is small."]}, "run_times": {"this_property": ["r²SCAN single point with electric field gradients, 2 runs (10 atoms): 26 s (1,512 k-points) and 33 s (2,800 k-points) on 16 vCPUs (AMD EPYC).", "r²SCAN single point (10 atoms, 675 k-points): 15 s on 16 vCPUs (AMD EPYC).", "Together these used 20 vCPU-minutes."]}}